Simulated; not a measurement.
{"formula": "Ta4Nb3Pd", "space_group": "P4/mmm", "property": "electric field gradients and quadrupole couplings", "method": {"name": "r²SCAN", "program": "our DFT code", "known_error": "In our tests on 74 crystals, 83 quadrupole couplings of various elements lay typically 10% from the measured ones, and within 25% four times in five, though small ones can be far off."}, "notes": ["The gradients are for atoms at rest. Vzz is the tensor's principal value of largest size. A coupling is the size of eQVzz/h, for the isotope's tabulated quadrupole moment Q (Stone, IAEA, INDC(NDS)-0833, 2021). A site's number counts its element's sites in the structure's order.", "Spin–orbit coupling is left out, which can move the gradients at and beside Ta. In our tests it moved some heavy elements' by next to nothing, and Bi's in Bi₂Se₃ by over half.", "The gradient at Pd is what is left of large parts that cancel. In our repeats of gradients over 0.3 × 10²¹ V/m² that passed our other checks, our DFT code's and VASP's sizes differed by over a quarter at 3 of 36 sites of Pd and 12 of 55 of Pt."], "caution": "Some of these results are doubtful; see the notes after them.", "structure": {"cell": {"a": 3.301, "c": 12.944}, "sites": [["Ta", "2g", 0, 0, 0.1296], ["Ta", "2g", 0, 0, 0.3764], ["Nb", "1c", 0.5, 0.5, 0], ["Nb", "2h", 0.5, 0.5, 0.2552], ["Pd", "1d", 0.5, 0.5, 0.5]], "relaxed_in": "r²SCAN", "starting_structure": "a calculated one from the Alexandria database"}, "values": {"sites": {"Ta1": {"Vzz_1e21_V_per_m2": -1.97, "asymmetry": 0.0, "isotope": "181Ta", "quadrupole_coupling_size_MHz": 151, "highest_NQR_line_MHz": 32.3}, "Ta2": {"Vzz_1e21_V_per_m2": 8.98, "asymmetry": 0.0, "isotope": "181Ta", "quadrupole_coupling_size_MHz": 689, "highest_NQR_line_MHz": 148}, "Nb1": {"Vzz_1e21_V_per_m2": -0.65, "asymmetry": 0.0, "Vzz_axis": "along c", "isotope": "93Nb", "quadrupole_coupling_size_MHz": 5.0, "highest_NQR_line_MHz": 0.833}, "Nb2": {"Vzz_1e21_V_per_m2": 4.46, "asymmetry": 0.0, "Vzz_axis": "along c", "isotope": "93Nb", "quadrupole_coupling_size_MHz": 34.5, "highest_NQR_line_MHz": 5.75}, "Pd": {"Vzz_1e21_V_per_m2": -8.27, "asymmetry": 0.0, "isotope": "105Pd", "quadrupole_coupling_size_MHz": 132, "highest_NQR_line_MHz": 39.6}}}, "ground_state": {"method": "r²SCAN", "program": "our DFT code", "energy_above_hull_meV_per_atom": 50, "magnetic_order": "none"}, "notes_on_the_results": {"notes": ["At Nb1, a coarser mesh of k-points changes the gradient by 8%.", "By Löwdin's projections, Nb1's d orbitals hold 4.39 electrons, and dxy + dx²−y² − (dxz + dyz)/2 − dz² is −0.04, with z along the axis of Vzz; Nb2's d orbitals hold 4.47 electrons, and dxy + dx²−y² − (dxz + dyz)/2 − dz² is 0.00, with z along the axis of Vzz. These counts move charge from anions to cations, so they compare only between sites with like neighbours, and to about 0.03 electron. A positive imbalance makes Vzz more positive, but uneven p orbitals, which aren't counted, often outweigh it.", "At Ta1, Ta2 and Pd, a coarser mesh of k-points may change the gradient by up to a quarter, or by 0.04 × 10²¹ V/m² where it is small."]}, "run_times": {"this_property": ["Our DFT code, r²SCAN single point with electric field gradients (8 atoms, 2,888 k-points): 16 s on 16 vCPUs (AMD EPYC).", "Our DFT code, r²SCAN single point with electric field gradients (8 atoms, 1,350 k-points): 29 s on 4 vCPUs (AMD EPYC).", "Our DFT code, r²SCAN single point (8 atoms, 676 k-points): 20 s on 4 vCPUs (AMD EPYC).", "Together these used 7.5 vCPU-minutes."]}}